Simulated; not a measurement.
{"formula": "Ca2RhAg", "space_group": "Fm-3m", "property": "Bader charges", "method": {"name": "r²SCAN, with Bader's analysis of the density", "program": "our DFT code", "known_error": "In our tests on over 100 crystals, our DFT code's and VASP's mean charges of an element differed by 0.01 e in the median, and by about 0.3 e at most, in perchlorates, where our DFT code's match a calculation with all the electrons."}, "notes": ["A Bader charge is not an oxidation state: in a salt it's usually smaller, and in an alloy it also counts how the atoms share the space.", "Our own script averages the atoms' charges, and gives any maximum of the density on a bond between two like atoms of a non-metal or metalloid to those atoms.", "Electrons between the atoms, as in an electride, count as an atom's unless the density has a maximum there."], "caution": "The crystal's structure or ground state is in some doubt; see the notes after the results.", "structure": {"cell": {"a": 7.052}, "sites": [["Ca", "8c", 0.25, 0.25, 0.25], ["Rh", "4a", 0, 0, 0], ["Ag", "4b", 0.5, 0.5, 0.5]], "relaxed_in": "r²SCAN", "starting_structure": "a calculated one from the Alexandria database"}, "values": {"mean_charges_e": {"Ca": 1.3, "Rh": -1.64, "Ag": -0.96}, "mean_basin_volumes_Å3": {"Ca": 13.7, "Rh": 32.3, "Ag": 28.1}}, "ground_state": {"method": "r²SCAN", "program": "our DFT code", "energy_above_hull_meV_per_atom": 54, "magnetic_order": "none"}, "notes_on_the_results": {"notes": ["The remaining notes are on the crystal's structure and ground state.", "Another structure of this formula, one from Alexandria in space group P4/mmm, lies 30 meV per atom below the crystal."]}, "run_times": {"this_property": ["Our DFT code, r²SCAN single point with Bader charges (4 atoms, 13×13×13 k-mesh): 16 s on 4 vCPUs (Intel Xeon)."]}}